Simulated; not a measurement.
{"film": "amorphous In–Ga–Zn oxide (In:Ga:Zn = 10:1:1)", "defect": "one H in an oxygen vacancy", "series": "Single H atoms in oxygen vacancies in amorphous In–Ga–Zn oxide (In:Ga:Zn = 10:1:1), from site to site", "method": "Plane-wave PAW DFT in our DFT code, at the one k-point (¼, ¼, ¼) and at the film's own fixed lattice. r²SCAN found the structures, with the middle of a smooth cutoff at 330 eV in the searches and then at 540 eV. HSE06, DD-PBE0 and HISS are single points at those structures, at 510 eV. DD-PBE0 has 1/ε∞ = 0.25 of exact exchange, by the film's calculated ε∞, and HISS is a double range-separated hybrid. An even number of electrons was relaxed without spin, and then tested for a lower magnetic state in r²SCAN, but in the hybrids only at saddles with a narrow gap. \"HSE06, relaxed\" is no single point, but has each structure converged again in HSE06. At each charge DFT relaxed starting structures about the site, and for a full shell that stayed there a learned potential proposed more. The lowest form at the site was taken, which needn't be the lowest in the cell. Where hops were searched, it then settled, step by step, into any lower minimum that it reaches with its electrons kept, either over less than 0.2 eV or, if that minimum is no hop away, by a way no higher than its lowest hop. Values are for the settled form unless they say otherwise. Only forms with the H on metal were searched, and a hydroxyl beside trapped electrons may lie lower. Further electrons count as the defect's if a metal within 4.2 Å of the H has a good share of them, so their trap may be a new bond beside it. Some starts at −1 moved metals or an O by 1 to 3 Å to make room for one, and how fast such a form arises is unknown. The learned potential followed up only the first round of those starts, and only where that gave a new or lower form. A formation energy has the Fermi level at the conduction edge, counts O from ½O₂ and H from ½H₂ at rest, and has Kumagai and Oba's correction for a charge's images. A level (q/q′) is the Fermi level at which those charges tie. Levels are counted from the same method's conduction edge in the perfect cell, with its atoms at rest, so a negative one is in the gap and a positive one in the band. That edge is at Γ, from a 2×2×2 mesh. Electrons that spread over more than a quarter of the atoms are the band's, and give no value. Atoms' shares and charges, lengths and harmonic wavenumbers are r²SCAN's. A free energy adds the ideal gas and three modes for each atom that comes or goes, and no other change in the film's vibrations or edges. To see whether the glass itself had relaxed, each full shell's form was undone, with any missing O put back in the best of up to 25 holes. A form one hop away wasn't, and may include such a gain. It's the end of one of the lowest few hops, and others may end lower. In, Ga and Zn count as bonded to O within 2.65, 2.35 and 2.5 Å, and to H within 2.45, 2.2 and 2.25. A bond to O is broken or made if it passes that by 0.15 Å on both sides. Coordinates are in Å from the O, the vacant site, the H or the middle of two H.", "film's_making": "The film is modelled by 7 cubic, periodic and stoichiometric cells of 177 atoms, with no surface and no hydrogen of their own. A learned potential cooled each from a melt, at 30 K/ps from 1,900 to 700 K, at no pressure. Most compositions were cooled more slowly, but those like this one then tend to crystallise. 1 more of this film's cells was dropped for beginning to crystallise. r²SCAN relaxed the cells to zero pressure, though a cube keeps a shear stress of about 1 GPa, and aged them: it put a vacancy (neutral, and +2) or a proton at each O, or a hydride beside each metal atom, relaxed, undid that and relaxed again, and kept any form that was over 0.04 eV lower with no O–O or metal–metal bond. A wider search can still find lower ones. A sputtered or ALD film isn't made so, and its structure may differ.", "known_errors": "At 34 sites r²SCAN's search was repeated with twice the effort and another seed. Of their 60 forms, 49 kept their energy within 0.05 eV. Seven came out lower, by up to 0.4 eV (about 30% of r²SCAN's gap), and four higher, by up to 0.75. Forms in five compositions were relaxed again in cells eight times as large, in r²SCAN at the lower cutoff and with no new search. Some bare vacancies then gave their electrons to the band, and fell by 0.4 to 1.5 eV (30% of r²SCAN's gap or more), so the small cell can hold forms that a film wouldn't. They were all three neutral ones whose filled level lay within 0.3 eV of the conduction edge, three of 13 from there to 0.7, and seven of nine at +1 within 0.6, but none of 13 deeper forms. With electrons kept at the defect, 39 levels moved by 0.05 eV (root mean square; 4% of that gap), and 81 formation energies by 0.06, but 20 others, in which more than five atoms move over 0.5 Å, by 0.18 (15%). At the same structures, 16 r²SCAN levels differed in VASP by 0.04 eV, and 40 formation energies by 0.07 (root mean squares; 3 and 5% of the gap). From each method's conduction edge, 29 levels lay on average 0.57 eV higher in r²SCAN than in the RPA with G₀W₀'s edge, and 0.40 higher in HSE06 (19 and 14% of G₀W₀'s gap). DD-PBE0's and HISS's differed from the RPA's by 2 and 5% of it (root mean squares), though their gaps are 17% wider. Those tests were made before starts that rearrange the film were added at −1. With about twice the starts, that form's energy then stayed within 0.05 eV at 11 of 16 sites, fell at two, by up to 0.7 eV (about half of r²SCAN's gap), and rose at three, by up to 0.5. In cells eight times as large, 20 forms with two electrons trapped beside one H were relaxed again too. Five of the nine whose filled level lay over r²SCAN's conduction edge or within 0.3 eV of it gave them to the band, but none of 11 deeper ones. With their electrons kept, their levels moved by 0.05 eV (root mean square; 3% of r²SCAN's gap). ", "lab_check": "We found no measured thermodynamic level or formation energy of this defect in an amorphous film, so those and their trends with composition are unchecked. In crystalline ZnO, r²SCAN makes H on an O site a shallow donor, as is observed. Five of hydrogen's harmonic wavenumbers in crystalline ZnO and In₂O₃ were 5.3% from measured ones in r²SCAN (root mean square, with the stretches' anharmonicity taken out), which just misses our bar of 5%. This defect's two were 8% low and 5% high. HSE06's gap of amorphous InGaZnO₄ is 21% under measured ones, and DD-PBE0's and HISS's are 8 to 9% over.", "cell": {"atoms": "In60 Ga6 Zn6 O105", "side_Å": 13.24, "film's_density_g/cm³": 6.57}, "site": "cell 3, site 85 (In4), an O that was chosen at random, apart from its cell's others", "that_O_in_the_perfect_film": {"its_metals_(and_how_many_O_each_has)": "In at 2.15 Å (6 O), In at 2.17 Å (5 O), In at 2.26 Å (6 O), In at 2.42 Å (6 O)", "Bader_charge_e": -1.32, "electron's_potential_energy_over_the_mean_at_O_eV": 0.31, "atoms_within_3.5_Å_xyz": "O 0.00 0.00 0.00; In 1.03 1.86 -0.31; In 0.06 -0.91 1.96; In -2.13 -0.69 -0.31; In 0.68 -0.98 -2.10; O 1.50 0.87 -2.15; O -1.43 -2.17 1.15; O -1.17 -1.92 -1.82; O -2.73 0.70 1.13; O 1.38 -2.60 -0.90; O -2.52 0.88 -1.64; O -0.06 0.89 3.02; O 2.63 1.51 1.12; O 0.20 2.97 1.28; O 2.04 -1.51 2.08; In -1.68 2.19 2.14"}, "cell's_gap_eV": {"r²SCAN": 0.88, "HSE06": 1.93, "DD-PBE0": 2.62, "HISS": 2.84, "HSE06, relaxed": 2.02}, "calculated_static_permittivity_in_the_correction": 14.6, "charges": [{"charge": "+1", "starting_structures": "28", "hydrogen_is": "H on metal", "hydrogen": [{"nearest_O_Å": 2.364, "its_metals": "In at 1.84 Å (4 O), In at 2.05 Å (6 O)", "Bader_charge_e": -0.46}], "from_the_chosen_site_Å": 0.62, "film's_change": {"furthest_move": "O by 1.66 Å", "move_over_0.5_Å": "2 O", "bonds_broken": "3 In–O", "bonds_made": "3 In–O"}, "atoms_within_3.5_Å_xyz": "H 0.00 0.00 0.00; In -0.26 -0.98 1.54; In 0.66 1.74 -0.87; O -1.19 0.60 -1.95; O -0.42 0.92 2.49; In -2.49 -0.76 -0.97; O 2.19 1.55 0.74; O -1.76 -2.11 0.54; O 1.72 -1.59 1.58; O 1.46 0.52 -2.37; In 0.19 -0.98 -2.92; O -0.47 3.05 0.37; O -3.03 0.78 0.28; O 0.99 -2.60 -1.49; In -2.07 2.15 1.58", "H's_wavenumbers_cm⁻¹": [1546, 773, 590], "formation_energy_eV": {"r²SCAN": 2.4, "HSE06": 2.46, "DD-PBE0": 2.76, "HISS": 3.16, "HSE06, relaxed": 2.52}, "of_which_the_images'_correction_in_r²SCAN_eV": 0.07, "to_add_for_a_free_energy_eV": {"for its O, against 0.2 bar of O₂": {"100 °C": -0.38}, "for its H, against 0.05 bar of H₂": {"100 °C": 0.29}, "note": "Those two gases can't be in equilibrium together. In H₂, water sets a far lower potential for O, which wasn't calculated."}}, {"charge": "0", "starting_structures": "3, of which 3 gave electrons to the conduction band", "no_form": "r²SCAN found none here, and the hybrids weren't tried."}, {"charge": "−1", "starting_structures": "68, of which 52 gave electrons to the conduction band and 1 went to another place or bonding", "hydrogen_is": "H on metal", "hydrogen": [{"nearest_O_Å": 2.271, "its_metals": "In at 1.80 Å (4 O), In at 2.12 Å (5 O)", "Bader_charge_e": -0.45}], "trapped_electrons": {"of_the_highest_filled_level": "In with 4 O has 24% (and gains 0.77 e), In with 5 O has 10% (and gains 0.27 e)", "closest_of_those_metals": "In–In at 3.18 Å, against 3.70 in the perfect film"}, "from_the_chosen_site_Å": 0.79, "film's_change": {"furthest_move": "O by 1.88 Å", "move_over_0.5_Å": "1 O", "bonds_broken": "1 In–O", "bonds_made": "2 In–O"}, "atoms_within_3.5_Å_xyz": "H 0.00 0.00 0.00; In -0.34 -1.03 1.43; In 0.60 1.80 -0.93; O -0.62 0.57 -2.11; O -0.46 0.83 2.49; O 2.23 1.40 0.50; O 1.67 -1.66 1.46; In -2.45 -0.68 -1.19; O -1.81 -2.15 0.35; O -0.16 2.85 0.70; O -2.96 0.64 0.32; O 1.00 -2.61 -1.66; In 0.39 -1.01 -3.07; In -2.08 2.08 1.52; In 1.30 1.98 2.35", "H's_wavenumbers_cm⁻¹": [1664, 726, 564], "trapped_electrons'_Kohn–Sham_level_eV": {"r²SCAN": 0.18, "HSE06": -0.27, "DD-PBE0": -0.9, "HISS": -0.7, "HSE06, relaxed": -0.41}, "formation_energy_eV": {"r²SCAN": 5.06, "HSE06": 4.66, "DD-PBE0": 4.38, "HISS": 4.68, "HSE06, relaxed": 4.62}, "of_which_the_images'_correction_in_r²SCAN_eV": 0.08, "to_add_for_a_free_energy_eV": {"for its O, against 0.2 bar of O₂": {"100 °C": -0.38}, "for its H, against 0.05 bar of H₂": {"100 °C": 0.3}, "note": "Those two gases can't be in equilibrium together. In H₂, water sets a far lower potential for O, which wasn't calculated."}}], "level_(+1/−1)_from_the_conduction_edge_eV": {"r²SCAN": 1.33, "HSE06": 1.1, "DD-PBE0": 0.81, "HISS": 0.76, "HSE06, relaxed": 1.05}, "stable_charge_at_the_conduction_edge,_before_any_hop": {"r²SCAN": "+1", "HSE06": "+1", "DD-PBE0": "+1", "HISS": "+1", "HSE06, relaxed": "+1"}, "those_methods_agree_on_it": true, "notes": ["At charge −1, in r²SCAN and HSE06, the highest filled level lies over the conduction edge or within 0.3 eV of it, so in a larger cell the band may take its electrons."], "note_on_the_runs": "A run of rough relaxations has up to four, with the time of all and the steps of the longest.", "run_times": ["rough r²SCAN relaxations of a search, in our DFT code, 15 runs (177 atoms): 65 to 384 s each on 8 vCPUs (AMD EPYC).", "relaxations with a learned potential, and not DFT, 2 runs (177 atoms): 6 to 7 s each on one shared H100.", "rough r²SCAN relaxations of a search, in our DFT code, 19 runs (177 atoms): 196 to 3,229 s each on 4 vCPUs (AMD EPYC, Intel Xeon).", "r²SCAN relaxation and single point, in our DFT code, 3 runs (177 atoms): 273 to 629 s each on 8 vCPUs (AMD EPYC, Intel Xeon).", "single points in HSE06, DD-PBE0, HISS, with the search for lower states, in our DFT code, 2 runs (177 atoms): 40 to 53 s each on one H200.", "HSE06 relaxation and single point, in our DFT code, 2 runs (177 atoms): 21 to 22 s each on one H200.", "r²SCAN force constants by finite differences, in our DFT code, 3 runs (177 atoms): 198 to 689 s each on 8 vCPUs (AMD EPYC, Intel Xeon).", "single points in HSE06, DD-PBE0, HISS, with the search for lower states, in our DFT code (177 atoms): 796 s on 16 vCPUs (AMD EPYC).", "HSE06 relaxation and single point, in our DFT code (177 atoms): 26 s on one H100.", "the molecule O₂ in each method, in our DFT code (2 atoms): 82 s on one H200.", "the molecule H₂ in each method, in our DFT code (2 atoms): 65 s on one H200.", "single points in r²SCAN, HSE06, DD-PBE0, HISS, with the search for lower states, in our DFT code (177 atoms): 129 s on one H200.", "single points in HSE06, with the search for lower states, in our DFT code (177 atoms): 39 s on one H200."]}